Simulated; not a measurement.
{"material": "amorphous SiO₂/largely crystalline HfO₂ with an oxide layer of 50% La and 50% Sr", "family": "dipole layers between amorphous silica and largely crystalline hafnia", "design": {"dopant": "La", "codopant": "Sr", "share": 50}, "added_cations_1e14_per_cm2": {"La": 3.63, "Sr": 3.63}, "method": "Learned potentials made this structure. NEP89 quenched the two films, and PET-MAD relaxed them, and then, with every mass set to 25 u, melted the middle of the stack at 5000 K, held it at 3200 K for 4.5 ps, cooled it to 1400 K in 9 ps and then to 100 K, and relaxed it. r²SCAN at 500 eV (PAW, Γ point, dipole correction) then relaxed it for up to 12 steps, towards 0.12 eV/Å. Atoms tagged 0 stayed where the potentials put them, and those tagged 2 moved as one body. The undoped stacks' and crystalline oxides' values were calculated beforehand in the DFT code, with the same PAW files. A threshold shift is the vacuum step of a blank, which is the same stack with a layer of HfO₂, less this stack's.", "check_against_measurements": "This method missed its check: for six elements, differences between mean shifts were 0.32 V off, where 0.25 was allowed and predicting no change gives 0.44. That supports a large change's direction, and not its size. The other quantities are unchecked. Measured with Sr alone, in other stacks: the most negative of five caps of unknown dose (Kirsch et al., Applied Physics Letters, 2008), whose shifts were 0.25 to 0.6 V in size (Sivasubramani et al., VLSI Symposium 2007).", "limits": "There is no silicon channel, gate metal or fixed charge, and the layer was put at the interface by hand. The potentials have no explicit long-range electrostatics. PET-MAD's energies favour large dipoles more than r²SCAN's do, so it probably exaggerates differences between layers. The slab's free faces can set its gap. The melt's height is fixed by an assumed volume for each oxide, which the added thickness mostly repeats.", "note": "This is one small glass. Its step scatters from glass to glass by 0.6 to 1.2 V, depending on the layer, so only the mean of many is a prediction. A state's shares are as the DFT code divides it among the atoms, and another division would give other shares.", "zero_of_the_shifts": "The blank only adds HfO₂ to HfO₂, which should shift nothing, yet its vacuum step lies 0.26 ± 0.05 V from that of the stack with no layer, for an unknown cause. So the zero of these shifts is unsure by about that much, and those from the blank were mostly more negative than the measured ones.", "threshold_shift_of_all_cells_V": {"mean": -0.976, "standard_error": 0.083, "cells": 127, "mean_from_the_stack_with_no_layer": -0.716}, "r2SCAN": {"vacuum_step_hafnia_less_silica_eV": -1.128, "slab_gap_eV": 3.91, "highest_filled_state_shares": {"O": 0.94, "Si": 0.02, "Hf": 0.0, "Sr": 0.0, "La": 0.03}, "lowest_empty_state_shares": {"O": 0.5, "Si": 0.03, "Hf": 0.14, "Sr": 0.1, "La": 0.24}, "threshold_shift_V": 0.073, "largest_force_left_eV_per_angstrom": 0.072, "dopants": {"La": {"effective_coordination_number": 5.05, "oxygen_bond_angstrom": 2.414, "share_of_its_oxygens_on_Si": 0.4, "share_of_its_oxygens_on_Hf": 0.6}, "Sr": {"effective_coordination_number": 5.27, "oxygen_bond_angstrom": 2.542, "share_of_its_oxygens_on_Si": 0.71, "share_of_its_oxygens_on_Hf": 0.29}}, "Si_O_Si_bridges": 45, "oxygens_on_one_Si": 8, "O_O_bonds": 0}, "structure_from_the_learned_potentials": {"cell_angstrom": [10.5, 10.5, 29.0], "elements": "O Si O O O Si Si Si Si O O Si O O Si O O Si O O O Si O O O O O Si Si Si O O O O O Si O Si O Si O O O Si Si O O O Si Si O O Si O Si O O O O O O Si O O Si O O O O O O Si Hf O O Hf O Hf O Hf O O Hf O Hf O O O O O Hf Hf Hf O O Hf O O O Hf O Hf O Hf O O O O Hf Hf Hf Hf O Hf O O O Hf O O O O O Hf O Hf O O O O Hf O O O O Hf O O O O O Hf O O O Sr O Sr O Sr La O Sr O La La La O O O O O", "tags": "000101101000011110101101111000110100010111000001100111101000011001010111222211211122221111112221221122221111221112222112212122111112211121222211111111111111111111", "positions_angstrom": [[9.705, 2.914, 5.142], [5.353, 4.503, 6.553], [2.316, 9.972, 5.667], [6.954, 3.768, 10.414], [0.91, 6.389, 7.482], [0.664, 8.736, 13.428], [6.652, 9.36, 10.831], [0.956, 6.766, 5.883], [1.363, 6.634, 11.57], [6.154, 0.969, 7.748], [7.594, 1.298, 5.58], [10.492, 2.656, 8.292], [0.578, 3.699, 7.197], [7.775, 8.456, 10.047], [3.459, 1.334, 11.082], [1.481, 7.072, 10.005], [9.474, 1.472, 12.207], [9.18, 1.547, 5.919], [5.591, 9.962, 9.778], [6.654, 5.392, 6.173], [10.444, 6.123, 12.099], [2.289, 0.753, 14.074], [1.204, 1.643, 8.67], [2.676, 2.889, 11.035], [9.978, 9.372, 12.457], [7.765, 10.497, 11.373], [10.394, 7.827, 14.499], [7.882, 5.614, 7.179], [3.874, 9.891, 6.203], [2.011, 6.292, 8.668], [1.752, 7.886, 12.518], [6.277, 6.321, 9.84], [5.508, 2.968, 6.036], [2.435, 5.388, 11.77], [10.183, 0.298, 5.569], [0.75, 9.684, 6.132], [4.953, 0.424, 5.501], [7.722, 7.002, 9.438], [9.308, 1.839, 7.517], [3.07, 4.374, 10.606], [2.435, 0.089, 10.191], [4.653, 4.671, 10.705], [0.666, 5.363, 5.06], [6.073, 1.426, 6.183], [3.725, 6.947, 6.366], [9.153, 5.271, 6.334], [5.13, 4.514, 8.174], [2.352, 4.794, 9.222], [8.544, 4.349, 10.056], [10.303, 4.247, 5.876], [4.221, 5.457, 5.908], [9.813, 3.406, 9.576], [1.156, 0.096, 9.169], [10.272, 10.415, 10.074], [5.889, 4.739, 9.569], [3.804, 10.355, 7.767], [9.859, 4.544, 14.135], [2.442, 7.147, 5.43], [4.506, 8.368, 6.128], [0.769, 9.697, 7.765], [0.193, 8.203, 5.666], [9.458, 0.084, 11.453], [6.13, 8.596, 12.13], [7.91, 7.113, 7.829], [4.909, 0.551, 8.717], [2.534, 0.939, 12.491], [7.689, 4.542, 8.4], [4.263, 1.716, 9.58], [3.37, 6.848, 7.962], [4.916, 1.453, 11.933], [8.827, 5.983, 10.056], [9.223, 5.328, 12.878], [0.894, 6.544, 23.501], [0.886, 2.541, 21.933], [0.894, 5.067, 22.118], [4.392, 1.29, 23.514], [3.075, 1.21, 20.277], [0.896, 8.622, 19.611], [2.644, 5.393, 23.934], [1.393, 2.167, 19.719], [5.244, 2.776, 16.389], [5.255, 5.276, 14.939], [6.141, 3.953, 22.407], [6.144, 0.141, 23.94], [0.89, 1.286, 23.513], [7.89, 10.32, 22.119], [2.949, 2.168, 17.977], [2.598, 3.863, 20.306], [2.792, 8.983, 20.21], [10.124, 5.54, 16.998], [4.059, 4.737, 16.369], [4.325, 2.943, 19.636], [7.892, 6.542, 23.504], [4.389, 7.79, 21.926], [0.892, 10.322, 22.112], [4.266, 1.108, 16.883], [2.641, 2.583, 23.888], [7.887, 2.543, 21.928], [5.37, 1.347, 18.925], [9.431, 10.447, 18.118], [6.144, 7.833, 23.881], [7.891, 1.291, 23.512], [4.393, 10.318, 22.125], [2.642, 3.951, 22.412], [9.579, 3.81, 20.293], [6.098, 9.253, 20.333], [3.506, 0.674, 15.124], [2.184, 4.714, 15.768], [6.142, 9.204, 22.409], [9.641, 9.207, 22.398], [7.245, 2.002, 16.374], [6.122, 8.747, 17.146], [0.341, 8.809, 17.724], [4.393, 6.537, 23.509], [2.636, 7.836, 23.879], [9.634, 2.587, 23.89], [7.888, 7.792, 21.919], [10.363, 5.249, 18.941], [4.295, 9.629, 17.865], [9.643, 5.398, 23.932], [4.391, 5.066, 22.118], [8.317, 1.106, 19.268], [9.642, 7.838, 23.869], [4.42, 10.266, 19.796], [4.389, 2.539, 21.928], [2.641, 9.204, 22.404], [6.65, 7.772, 15.598], [0.603, 0.396, 19.225], [8.738, 6.281, 19.385], [6.238, 0.218, 16.408], [7.727, 7.901, 19.753], [9.643, 0.143, 23.929], [6.142, 5.391, 23.932], [7.938, 9.029, 18.016], [7.504, 2.689, 14.604], [7.885, 2.932, 19.66], [2.637, 0.141, 23.932], [6.098, 7.283, 18.606], [7.892, 5.07, 22.116], [0.894, 7.792, 21.915], [6.139, 2.584, 23.883], [9.64, 3.955, 22.413], [6.134, 3.713, 20.303], [9.508, 8.985, 20.226], [1.514, 9.814, 14.254], [7.61, 5.441, 15.788], [7.913, 6.178, 13.272], [7.996, 8.578, 13.86], [8.871, 4.147, 11.76], [5.391, 6.379, 12.795], [3.957, 6.521, 19.359], [9.154, 1.118, 16.562], [0.668, 3.017, 12.415], [7.816, 3.463, 17.69], [6.976, 2.213, 12.4], [0.304, 3.293, 16.035], [1.316, 7.006, 16.332], [1.303, 1.959, 14.496], [4.471, 4.539, 18.389], [3.565, 6.643, 17.094], [0.583, 3.393, 18.336], [1.322, 6.659, 19.116]]}, "structure_after_r2SCAN": {"cell_angstrom": [10.5, 10.5, 29.0], "elements": "O Si O O O Si Si Si Si O O Si O O Si O O Si O O O Si O O O O O Si Si Si O O O O O Si O Si O Si O O O Si Si O O O Si Si O O Si O Si O O O O O O Si O O Si O O O O O O Si Hf O O Hf O Hf O Hf O O Hf O Hf O O O O O Hf Hf Hf O O Hf O O O Hf O Hf O Hf O O O O Hf Hf Hf Hf O Hf O O O Hf O O O O O Hf O Hf O O O O Hf O O O O Hf O O O O O Hf O O O Sr O Sr O Sr La O Sr O La La La O O O O O", "tags": "000101101000011110101101111000110100010111000001100111101000011001010111222211211122221111112221221122221111221112222112212122111112211121222211111111111111111111", "positions_angstrom": [[9.705, 2.914, 5.142], [5.353, 4.503, 6.553], [2.316, 9.972, 5.667], [6.9, 3.738, 10.361], [0.91, 6.389, 7.482], [0.516, 8.709, 13.346], [6.601, 9.34, 10.796], [0.956, 6.766, 5.883], [1.297, 6.598, 11.55], [6.154, 0.969, 7.748], [7.594, 1.298, 5.58], [10.492, 2.656, 8.292], [0.578, 3.699, 7.197], [7.748, 8.443, 10.052], [3.362, 1.29, 11.047], [1.45, 7.062, 9.994], [9.378, 1.49, 12.145], [9.18, 1.547, 5.919], [5.561, 9.927, 9.73], [6.654, 5.392, 6.173], [10.395, 6.046, 12.074], [2.089, 0.723, 13.977], [1.204, 1.643, 8.67], [2.627, 2.874, 11.005], [9.874, 9.362, 12.357], [7.692, 10.49, 11.327], [10.191, 7.807, 14.376], [7.882, 5.614, 7.179], [3.874, 9.891, 6.203], [2.011, 6.292, 8.668], [1.648, 7.859, 12.499], [6.253, 6.313, 9.83], [5.508, 2.968, 6.036], [2.389, 5.373, 11.758], [10.183, 0.298, 5.569], [0.75, 9.684, 6.132], [4.953, 0.424, 5.501], [7.704, 6.992, 9.436], [9.308, 1.839, 7.517], [3.028, 4.357, 10.6], [2.41, 0.038, 10.151], [4.61, 4.663, 10.713], [0.666, 5.363, 5.06], [6.073, 1.426, 6.183], [3.725, 6.947, 6.366], [9.153, 5.271, 6.334], [5.13, 4.514, 8.174], [2.339, 4.788, 9.204], [8.501, 4.342, 10.015], [10.303, 4.247, 5.876], [4.221, 5.457, 5.908], [9.802, 3.408, 9.571], [1.122, 0.094, 9.155], [10.214, 10.451, 10.022], [5.834, 4.742, 9.588], [3.804, 10.355, 7.767], [9.663, 4.552, 14.104], [2.442, 7.147, 5.43], [4.506, 8.368, 6.128], [0.769, 9.697, 7.765], [0.193, 8.203, 5.666], [9.379, 0.104, 11.39], [6.04, 8.601, 12.082], [7.91, 7.113, 7.829], [4.909, 0.551, 8.717], [2.34, 0.936, 12.404], [7.689, 4.542, 8.4], [4.229, 1.705, 9.567], [3.37, 6.848, 7.962], [4.787, 1.328, 11.917], [8.81, 5.977, 10.042], [9.095, 5.337, 12.822], [0.557, 6.521, 23.311], [0.549, 2.519, 21.743], [0.557, 5.044, 21.927], [4.055, 1.267, 23.323], [2.749, 1.179, 20.116], [0.565, 8.596, 19.433], [2.306, 5.371, 23.743], [1.073, 2.105, 19.562], [4.981, 2.771, 16.301], [5.042, 5.242, 14.852], [5.804, 3.931, 22.217], [5.807, 0.119, 23.75], [0.553, 1.264, 23.323], [7.553, 10.298, 21.929], [2.645, 2.122, 17.813], [2.254, 3.836, 20.132], [2.463, 8.961, 20.017], [9.825, 5.508, 16.891], [3.789, 4.72, 16.231], [3.993, 2.93, 19.475], [7.555, 6.52, 23.314], [4.052, 7.768, 21.736], [0.555, 10.299, 21.922], [4.005, 1.092, 16.748], [2.304, 2.561, 23.698], [7.55, 2.521, 21.738], [5.064, 1.329, 18.799], [9.118, 10.409, 17.94], [5.807, 7.81, 23.691], [7.554, 1.269, 23.322], [4.056, 10.296, 21.934], [2.305, 3.929, 22.222], [9.228, 3.783, 20.118], [5.759, 9.202, 20.141], [3.344, 0.645, 14.968], [1.92, 4.675, 15.621], [5.805, 9.182, 22.219], [9.304, 9.185, 22.208], [6.97, 2.005, 16.25], [5.818, 8.723, 16.95], [0.019, 8.764, 17.547], [4.056, 6.515, 23.318], [2.299, 7.813, 23.688], [9.297, 2.565, 23.699], [7.551, 7.77, 21.728], [10.094, 5.215, 18.81], [4.007, 9.61, 17.694], [9.306, 5.376, 23.741], [4.054, 5.044, 21.928], [7.994, 1.083, 19.059], [9.305, 7.816, 23.678], [4.1, 10.243, 19.622], [4.052, 2.517, 21.738], [2.304, 9.182, 22.214], [6.358, 7.78, 15.383], [0.299, 0.339, 19.041], [8.489, 6.282, 19.259], [5.981, 0.213, 16.282], [7.422, 7.871, 19.561], [9.306, 0.121, 23.739], [5.805, 5.369, 23.742], [7.635, 8.988, 17.82], [7.265, 2.726, 14.504], [7.548, 2.898, 19.503], [2.3, 0.119, 23.742], [5.825, 7.233, 18.396], [7.554, 5.048, 21.926], [0.557, 7.77, 21.725], [5.802, 2.562, 23.692], [9.303, 3.933, 22.222], [5.8, 3.711, 20.123], [9.175, 8.988, 20.037], [1.341, 9.779, 14.197], [7.39, 5.445, 15.697], [7.794, 6.218, 13.17], [7.86, 8.626, 13.783], [8.774, 4.144, 11.717], [5.239, 6.452, 12.821], [3.653, 6.547, 19.2], [8.87, 1.076, 16.381], [0.575, 3.051, 12.344], [7.547, 3.466, 17.544], [6.846, 2.19, 12.316], [0.019, 3.228, 15.92], [1.036, 6.949, 16.199], [1.088, 1.906, 14.414], [4.115, 4.534, 18.252], [3.307, 6.648, 16.899], [0.276, 3.354, 18.203], [1.055, 6.637, 18.934]]}, "run_times": ["melt and quench of 2 cells with the learned potential PET-MAD, 64 runs (162 atoms): 2,197 to 5,242 s each on 4 vCPUs (AMD EPYC, Intel Xeon).", "r²SCAN relaxation, 128 runs (162 atoms): 117 to 1,333 s each on 16 vCPUs (AMD EPYC, Intel Xeon).", "HSE06 single point, 4 runs (162 atoms): 443 to 691 s each on 16 vCPUs (AMD EPYC)."]}